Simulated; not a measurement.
{"title": "Rh dissolved in TiAl₃", "series": ["Guests in TiAl₃, on the Al site", "Guests in TiAl₃, on the Ti site", "Rh in intermetallic compounds, on a host atom's site"], "method": "Plane-wave PAW DFT in our DFT code, in a neutral periodic cell of the ideal crystal, of fixed size, at 0 K, with no zero-point energy or spin–orbit coupling. The learned potential PET-MAD-S 1.6 proposed starting structures, and gives none of the values. r²SCAN relaxed them with quicker settings: a 2×2×2 k-mesh, a smearing of 0.2 eV, coarser grids, larger cores for a host's late metals, and plane waves that fade out around 390 eV. r²SCAN's energies are single points at those structures, on a 6×6×5 mesh (interpolated from a coarser one) with that cutoff at 450 eV and a search for lower electronic and magnetic states, and are extrapolated from a smearing of 0.1 eV to none. PBEsol, RPBE and optB86b-vdW gave single points on the coarse mesh, with spin only where r²SCAN has moments and with those structures stretched to each one's own lattice, and take r²SCAN's correction for the mesh.", "definitions": "A solution energy is that of putting one guest atom in the crystal, and is positive where that costs energy. The guest comes from face-centred cubic Rh. A removed host atom goes to a reservoir at either of two limits. Each is where the host meets that pure element (hexagonal close-packed Ti; face-centred cubic Al) or, if that comes first, where the other element's vacancies cost nothing. Each method has its own limits, which are named as in r²SCAN. These are outer bounds, which ignore antisites, the host's other compounds and any that the guest would form. A relaxation volume is by how much the defect would swell the crystal at a fixed shape (which the bulk modulus also assumes), from the cell's pressure. The strain energy is roughly what that swelling would take off the solution energy, and hasn't been taken off. A route's highest saddle includes the making of any vacancy, and so is its activation energy in equilibrium, along its easiest direction. Routes and sites that aren't listed aren't compared, and may be lower.", "known_errors": "These solution energies haven't been checked against measurements. In compounds, activation energies were on average 51% off the measured ones, and 9 of 10 were too high. That misses our mark for the values. In tests, a final mesh 1.6 times as dense moved 9 solution energies by 0.03 eV on average (0.9% of their size, and 0.06 eV at most). Cells of twice the size moved 15 solution energies by 0.05 eV on average (1.4% of their size, and 0.19 eV at most). VASP in our DFT code's place moved 9 solution energies by 0.01 eV on average (0.3% of their size, and 0.03 eV at most).", "doubts": ["Some of these results are doubtful; see the notes after them."], "host": {"name": "TiAl₃", "structure": "TiAl₃ type", "space_group": "I4/mmm (139)", "r²SCAN lattice constants, Å": [3.825, 3.825, 8.56], "r²SCAN bulk modulus, GPa": 115, "supercell": "108 sites, at least 11.48 Å from their images", "formation energy, eV per atom": {"r²SCAN": -0.44, "PBEsol": -0.4, "RPBE": -0.39, "optB86b-vdW": -0.4}, "r²SCAN mean Bader charges, e": {"Ti": 0.9, "Al": -0.3}, "r²SCAN chemical potentials, in eV from the pure elements'": {"Ti-rich": {"Ti": 0.0, "Al": -0.58}, "Al-rich": {"Ti": -1.74, "Al": 0.0}}}, "sites": {"on the Ti site": {"solution energy, eV": {"against pure Ti": {"r²SCAN": -0.11, "PBEsol": -0.08, "RPBE": -0.17, "optB86b-vdW": -0.09}, "Ti-rich": {"r²SCAN": -0.11, "PBEsol": -0.08, "RPBE": -0.17, "optB86b-vdW": -0.09}, "Al-rich": {"r²SCAN": -1.85, "PBEsol": -1.7, "RPBE": -1.72, "optB86b-vdW": -1.7}}, "agreement": "r²SCAN, PBEsol, RPBE and optB86b-vdW put its value against pure Ti from -0.17 to -0.08 eV, a spread of 82% of r²SCAN's value.", "in r²SCAN": {"guest's nearest atoms' distances, Å": {"Al": [2.65, 2.65, 2.65, 2.65, 2.89, 2.89, 2.89, 2.89, 2.89, 2.89, 2.89, 2.89]}, "guest's Bader charge, e": -2.28, "guest's Bader volume, Å³": 26.1, "guest's moment, μB": 0.15, "relaxation volume, Å³": -5.3, "those distances in the perfect crystal, Å": {"Al": [2.71, 2.71, 2.71, 2.71, 2.87, 2.87, 2.87, 2.87, 2.87, 2.87, 2.87, 2.87]}, "guest's distance from the site, Å": 0.0, "largest move of a host atom, Å": 0.05, "strain energy of the fixed cell, eV": 0.01, "atoms around the guest (x y z from it, Å)": "Al 1.87 1.88 0.00; Al 1.87 -1.88 0.00; Al -1.88 -1.87 0.00; Al -1.88 1.88 0.00; Al 1.93 0.00 2.15; Al 1.93 0.00 -2.15; Al 0.00 1.93 2.15; Al 0.00 -1.93 2.15; Al 0.00 -1.93 -2.15; Al 0.00 1.93 -2.15; Al -1.93 0.00 2.15; Al -1.93 0.00 -2.15"}}, "on the Al site": {"solution energy, eV": {"against pure Al": {"r²SCAN": -0.24, "PBEsol": -0.21, "RPBE": -0.29, "optB86b-vdW": -0.2}, "Ti-rich": {"r²SCAN": -0.82, "PBEsol": -0.75, "RPBE": -0.81, "optB86b-vdW": -0.74}, "Al-rich": {"r²SCAN": -0.24, "PBEsol": -0.21, "RPBE": -0.29, "optB86b-vdW": -0.2}}, "agreement": "r²SCAN, PBEsol, RPBE and optB86b-vdW put its value against pure Al from -0.29 to -0.20 eV, a spread of 37% of r²SCAN's value.", "in r²SCAN": {"guest's nearest atoms' distances, Å": {"Al": [2.66, 2.66, 2.66, 2.66, 2.77, 2.77, 2.77, 2.77], "Ti": [2.85, 2.85, 2.85, 2.86]}, "guest's Bader charge, e": -2.66, "guest's Bader volume, Å³": 25.9, "guest's moment, μB": 0.0, "relaxation volume, Å³": -2.0, "those distances in the perfect crystal, Å": {"Al": [2.71, 2.71, 2.71, 2.71, 2.87, 2.87, 2.87, 2.87], "Ti": [2.87, 2.87, 2.87, 2.87]}, "guest's distance from the site, Å": 0.0, "largest move of a host atom, Å": 0.11, "strain energy of the fixed cell, eV": 0.0, "atoms around the guest (x y z from it, Å)": "Al 1.88 -1.88 0.00; Al -1.88 1.88 0.00; Al 1.88 1.88 0.00; Al -1.88 -1.88 0.00; Al 0.00 1.88 2.03; Al 0.00 -1.88 2.03; Al 1.88 0.00 -2.03; Al -1.88 0.00 -2.03; Ti 1.92 0.00 2.11; Ti -1.92 0.00 2.11; Ti 0.00 1.92 -2.12; Ti 0.00 -1.92 -2.12", "each Wyckoff site's energy over the lowest, with the quicker settings, eV": [["2b", 0.79], ["4d", 0.0]]}}}, "compared": {"Ti-rich": {"lowest of these sites": {"r²SCAN": "Al site", "PBEsol": "Al site", "RPBE": "Al site", "optB86b-vdW": "Al site"}, "each route's highest saddle over the guest on its lowest site, eV": {"by Al vacancies": {"r²SCAN": 2.9, "PBEsol": 2.84, "RPBE": 2.61, "optB86b-vdW": 2.67}}}, "Al-rich": {"lowest of these sites": {"r²SCAN": "Ti site", "PBEsol": "Ti site", "RPBE": "Ti site", "optB86b-vdW": "Ti site"}, "each route's highest saddle over the guest on its lowest site, eV": {"by Al vacancies": {"r²SCAN": 5.09, "PBEsol": 4.87, "RPBE": 4.56, "optB86b-vdW": 4.71}}}}, "notes_on_the_results": {"doubts": ["The route by Al vacancies has doubts, which its own record lists."]}, "run_times": ["r²SCAN relaxation of the perfect supercell, in our DFT code (108 atoms): 36 s on 16 vCPUs (AMD EPYC).", "r²SCAN single points at the full cutoff, on the fine mesh with a search for lower electronic states, and on the coarse mesh, in our DFT code, 3 runs (108 atoms): 538 to 2,443 s each on 16 vCPUs (AMD EPYC, Intel Xeon).", "single points in PBEsol, RPBE, optB86b-vdW, in our DFT code, 3 runs (108 atoms): 66 to 727 s each on 8 vCPUs (AMD EPYC, Intel Xeon).", "relaxations of a reference crystal or molecule in each functional, in our DFT code, 8 runs (1 to 4 atoms): 5 to 48 s each on 8 vCPUs (AMD EPYC).", "a search for single sites' forms with the learned potential PET-MAD-S 1.6, which only proposes structures, 2 runs (108 atoms): 147 to 156 s each on 4 vCPUs (AMD EPYC, Intel Xeon).", "r²SCAN relaxations of one site, in our DFT code, 2 runs (108 atoms): 252 to 476 s each on 8 vCPUs (Intel Xeon)."]}